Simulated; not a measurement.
{"formula": "Sr2Pt3InSn4", "space_group": "P-4m2", "property": "relaxed structure and formation energy", "method": {"name": "r²SCAN", "program": "our DFT code", "known_error": "On alloys and other crystals with few anions or none in our tests, it missed measured formation enthalpies by 0.05 eV per atom and volumes by 1.5% on average. Its competing phases and elements may have used any of our builds. Put on one zero, their energies agreed within 0.13 meV per atom in nine of ten, but about one magnetic run in fifty ended in another state."}, "notes": ["A learned potential took the relaxation's first steps, and DFT finished it. No distortion of lower symmetry was looked for, except any that an order of spins or orbitals brings, so the crystal may be unstable against one.", "The values with spin–orbit coupling rest on a further run, with no atom moved. All the others leave it out. In our tests on six compounds, our DFT code and VASP differed by 0.01 eV per atom on average in the coupling's effect on the formation energy.", "The hull is built from a list of measured and predicted phases of these elements, in the same method. Most of those were relaxed by a learned potential and then loosely by DFT, which in a few left the potential's cell as it was.", "In our tests the cohesive energies of 22 transition metals missed by 0.4 eV per atom on average, and a compound carries its elements' errors in proportion.", "The states at the Fermi level are averaged over about 0.1 eV.", "A label such as Pt1 counts that element's sites, in the structure's order.", "The formation energy is relative to fcc Sr (ferromagnetic in r²SCAN, unlike the real metal; the moments lower that metal by about 8 meV per Sr atom), fcc Pt, tetragonal In and grey Sn.", "Our list of phases has no other structure of this formula, so none was compared.", "r²SCAN puts grey tin, the reference for Sn, about 0.1 eV per atom too far below white tin, the metal (against the real difference in Mehl et al., arXiv:2010.07168). So a metal's formation energy can be about 0.1 eV too high for each Sn atom, as our fit to measured intermetallics also finds, with a wide scatter. That changes its energy above the hull only where elemental Sn is a competing phase."], "values": {"formation_energy_eV_per_atom": -0.746, "energy_above_hull_meV_per_atom": 46, "cohesive_energy_eV_per_atom": 4.35, "band_gap_eV": 0.0, "states_at_fermi_level_per_eV_per_atom": 0.38, "unenhanced_sommerfeld_coefficient_mJ_per_K2_per_mol_of_atoms": 0.89, "density_g_per_cm3": 9.31, "volume_Å3_per_atom": 24.07, "magnetic_order": "none", "formation_energy_with_spin_orbit_eV_per_atom": -0.725, "band_gap_with_spin_orbit_eV": 0.0, "states_at_fermi_level_with_spin_orbit_per_eV_per_atom": 0.38, "dimensions_of_bonding": 3, "is_polar": false, "nearest_neighbours_Å": {"Pt–Sn": 2.63, "In–Sn": 2.83, "Sr–Sn": 3.48}, "neighbours": {"Sr": "8 Sn (4 at 3.48 and 4 at 3.62 Å), 6 Pt (4 at 3.55 and 2 at 3.69 Å) and 2 In at 3.69 Å", "Pt1": "4 Sn at 2.83 Å, 4 In at 3.26 Å and 4 Sr at 3.69 Å", "Pt2": "5 Sn (1 at 2.63 and 4 at 2.69 Å) and 4 Sr at 3.55 Å", "In": "4 Sn at 2.83 Å, 4 Pt at 3.26 Å and 4 Sr at 3.69 Å", "Sn1 and Sn2": "4 Pt at 2.69 Å, 4 Sn at 3.26 Å and 4 Sr at 3.62 Å [distorted cuboctahedron]", "Sn3": "3 Pt (1 at 2.63 and 2 at 2.83 Å), 2 In at 2.83 Å and 4 Sr at 3.48 Å"}, "lowest_mixture_of_other_formulas": [{"formula": "SrPtSn2", "space_group": "Cmcm", "share_of_atoms": 0.56, "formation_energy_eV_per_atom": -0.806, "structure_is_by_analogy": true}, {"formula": "Sr6Pt11Sn12", "space_group": "Ibam", "share_of_atoms": 0.29, "formation_energy_eV_per_atom": -0.857, "structure_is_from": "the Materials Project"}, {"formula": "PtIn2", "space_group": "Fm-3m", "share_of_atoms": 0.15, "formation_energy_eV_per_atom": -0.608, "structure_is_from": "the Materials Project"}], "energy_above_that_mixture_meV_per_atom": 46}, "structure": {"cell": {"a": 4.608, "c": 11.338}, "sites": [["Sr", "2g", 0, 0.5, 0.2542], ["Pt", "1a", 0, 0, 0], ["Pt", "2g", 0, 0.5, 0.6221], ["In", "1b", 0.5, 0.5, 0], ["Sn", "1c", 0.5, 0.5, 0.5], ["Sn", "1d", 0, 0, 0.5], ["Sn", "2g", 0, 0.5, 0.8544]], "relaxed_in": "r²SCAN", "before_relaxation": {"source": "a calculated one from the Alexandria database", "space_group": "P-4m2", "cell": {"a": 4.622, "c": 11.545}, "sites": [["Sr", "2g", 0, 0.5, 0.253], ["Pt", "1a", 0, 0, 0], ["Pt", "2g", 0, 0.5, 0.624], ["In", "1b", 0.5, 0.5, 0], ["Sn", "1c", 0.5, 0.5, 0.5], ["Sn", "1d", 0, 0, 0.5], ["Sn", "2g", 0, 0.5, 0.8539]]}}, "notes_on_the_results": {"notes": ["No lower state came from starting with parallel or opposed spins."]}, "run_times": {"relaxation_and_ground_state": ["The learned potential PET-MAD, first guess at the structure, which DFT may not use (10 atoms): 13 s on 4 vCPUs (Intel Xeon).", "Our DFT code, r²SCAN single point, 10 runs: from 14 s (10 atoms, 128 k-points, light settings) to 41 s (10 atoms, 384 k-points) on 4 vCPUs (AMD EPYC), summing to 4.5 min.", "Our DFT code, r²SCAN single point (20 atoms, 64 k-points, spin-polarised, light settings): 17 s on 16 vCPUs (AMD EPYC).", "Our DFT code, r²SCAN relaxation (10 atoms, 192 k-points, 6 steps): 18 s on 16 vCPUs (AMD EPYC).", "Our DFT code, r²SCAN single point with band energies (10 atoms, 196 k-points, bands at 101 k-points): 17 s on 16 vCPUs (AMD EPYC).", "Our DFT code, r²SCAN single point with density of states (10 atoms, 147 k-points, 1,176-point k-mesh for the density of states): 15 s on 16 vCPUs (AMD EPYC).", "Our DFT code, r²SCAN+SOC single point with density of states (10 atoms, 147 k-points, 1,176-point k-mesh for the density of states): 49 s on 16 vCPUs (AMD EPYC).", "Together these used 50 vCPU-minutes."]}}